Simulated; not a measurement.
{"formula": "Sr2Pd2Au", "space_group": "Immm", "property": "orbital make-up of the electronic states", "method": {"name": "r²SCAN, with Löwdin's projections of the states", "program": "our DFT code", "known_error": "In our tests on 61 crystals, our DFT code and VASP agreed within 0.05 eV on a centre and 1 point on a share nine times in ten, but another choice of orbitals often changes a share by 10 to 60% of itself, and typically moves a centre by 0.1 eV, or by 0.3 for an early metal's d and 0.7 for a metal's p."}, "notes": ["Our DFT code projects the states on free atoms' orbitals, made orthogonal by Löwdin's method, and our own script averages over energy, so counts and shares are approximate.", "A shell's centre is the mean energy of the middle 80% of its filled states, over all its element's atoms, and its marks are the means around their 10% and 90% points. Its count includes its share of the bonds, so a formally empty shell has one too.", "Energies are from the Fermi level, and states are counted down to −12 eV. A shell may have gaps between its marks, so its centre is a mean and needn't be a level. Weight in a distant band can pull a mark far out, and the centre too.", "Densities of states are of both spins, and are converged to about 5%, except beside narrow peaks and in dips. Those at the Fermi level are averaged over about 0.1 eV, so beside a steep edge they take in its tail.", "The empty d shell of Sr is projected on for the shares, and not for the counts.", "The d shell of Sr is wide enough to take in part of the neighbours' states, so its weight at the Fermi level can be too high.", "These states are calculated without spin–orbit coupling, which would split Au 5d."], "caution": "Some of these results are doubtful; see the notes after them.", "values": {"filled_shells": {"Pd 4d": {"electrons_per_atom": 9.6, "centre_eV": -2.67, "lower_mark_eV": -4.1, "upper_mark_eV": -1.7}, "Au 5d": {"electrons_per_atom": 9.8, "centre_eV": -4.58, "lower_mark_eV": -5.2, "upper_mark_eV": -2.8}}, "states_at_the_fermi_level_per_eV_per_atom": 0.29, "mean_states_per_eV_per_atom_in_ranges_from_the_fermi_level": {"−1.5 to 0 eV": 0.4, "−0.3 to 0 eV": 0.27, "0 to 0.3 eV": 0.34, "0 to 1.5 eV": 0.52}, "shares_at_the_fermi_level_percent": {"Sr 4d": 36, "Pd 4d": 16, "Au 5d": 4, "the rest": 44}, "states_at_the_fermi_level_per_eV_per_atom_of_its_element": {"Sr 4d": 0.26, "Pd 4d": 0.12, "Au 5d": 0.065}}, "structure": {"cell": {"a": 4.693, "b": 5.738, "c": 8.94}, "sites": [["Sr", "4i", 0, 0, 0.3009], ["Pd", "4g", 0, 0.2606, 0], ["Au", "2b", 0, 0.5, 0.5]], "relaxed_in": "r²SCAN", "starting_structure": "a calculated one from the Alexandria database"}, "ground_state": {"method": "r²SCAN", "program": "our DFT code", "energy_above_hull_meV_per_atom": 14, "magnetic_order": "none"}, "notes_on_the_results": {"notes": ["Within 1.5 eV of the Fermi level the density of states, per eV and atom and averaged over about 0.1 eV, is highest (0.67) at +1.30 eV. Within 1.5 eV of the Fermi level it is lowest (0.27) at −0.75 eV.", "The rest of the states lies in shells that aren't named, such as most elements' outer s, or in no orbital, as between the atoms. At the Fermi level it is so large that the named shells are a poor description. Most metals' empty p shells aren't projected on, so their neighbours' counts and shares take in part of that weight."]}, "run_times": {"this_property": ["Our DFT code, r²SCAN single point with density of states, 2 runs (5 atoms, 9×9×9 k-mesh, 16×16×16 k-mesh for the density of states): 22 to 24 s each on 16 vCPUs (AMD EPYC).", "Of these, the runs added for the analysis of the shells (methods run: r²SCAN) used 5.9 vCPU-minutes.", "Of these, the runs added for the analysis of the Fermi level (methods run: r²SCAN) used 6.4 vCPU-minutes.", "A calculation may also rest on runs that weren't added for it."]}}